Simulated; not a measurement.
{"formula": "TiNi6Zn", "space_group": "P4/mmm", "property": "electric field gradients and quadrupole couplings", "method": {"name": "r²SCAN", "program": "our DFT code", "known_error": "In our tests on 74 crystals, none a known magnet or with a U, 83 quadrupole couplings lay typically 10% from the measured ones, but small ones can be far off, and in four salts with nearly degenerate d orbitals Fe's Mössbauer splittings were mostly 1.6 to 3 times too large."}, "notes": ["The gradients are for atoms at rest. Vzz is the tensor's principal value of largest size. A coupling is the size of eQVzz/h, for the isotope's tabulated quadrupole moment Q (Stone, IAEA, INDC(NDS)-0833, 2021). A site's number counts its element's sites in the structure's order.", "The gradients are those of the magnetic state, whose order, uneven filling of the orbitals or slight distortion can give a site a gradient or an asymmetry that the structure's symmetry forbids. Where it makes a site's atoms differ, the largest is given. An NQR line leaves out the hyperfine field of that order, which would split it."], "caution": "Some of these results are doubtful; see the notes after them.", "values": {"sites": {"Ti": {"Vzz_1e21_V_per_m2": -1.57, "asymmetry": 0.0, "isotope": "49Ti", "quadrupole_coupling_size_MHz": 9.4, "highest_NQR_line_MHz": 2.02}, "Ni1": {"Vzz_1e21_V_per_m2": 3.43, "asymmetry": 0.3, "isotope": "61Ni", "quadrupole_coupling_size_MHz": 13.4, "highest_NQR_line_MHz": 6.81}, "Ni2": {"Vzz_1e21_V_per_m2": -1.39, "asymmetry": 0.11, "isotope": "61Ni", "quadrupole_coupling_size_MHz": 5.44, "highest_NQR_line_MHz": 2.73}, "Zn": {"Vzz_1e21_V_per_m2": 0.76, "asymmetry": 0.0, "Vzz_axis": "along c", "isotope": "67Zn", "quadrupole_coupling_size_MHz": 2.25, "highest_NQR_line_MHz": 0.674}}}, "structure": {"cell": {"a": 5.038, "c": 3.528}, "sites": [["Ti", "1a", 0, 0, 0], ["Ni", "2f", 0, 0.5, 0], ["Ni", "4k", 0.2502, 0.2502, 0.5], ["Zn", "1c", 0.5, 0.5, 0]], "relaxed_in": "r²SCAN", "starting_structure": "a calculated one from the Alexandria database"}, "ground_state": {"method": "r²SCAN", "program": "our DFT code", "energy_above_hull_meV_per_atom": 5, "magnetic_order": "ferrimagnetic"}, "notes_on_the_results": {"notes": ["The gradient at Ni1 and Ni2 is less sure than the known error says. In our repeats of gradients over 0.3 × 10²¹ V/m² that passed our other checks, our DFT code's and VASP's sizes differed by over a quarter at 17 of 48 sites of Ni and 12 of 44 of Ir, against 4% of all others.", "At Ti, Ni1 and Ni2, a coarser mesh of k-points may change the gradient by up to a quarter, or by 0.04 × 10²¹ V/m² where it is small.", "The remaining notes are on the crystal's structure and ground state.", "DFT often gives a metal weak moments that the real one lacks, so this one's may not be real."]}, "run_times": {"this_property": ["Our DFT code, r²SCAN single point with electric field gradients, 2 runs (8 atoms, spin-polarised): 41 s (1,944 k-points) and 79 s (4,096 k-points) on 16 vCPUs (AMD EPYC)."]}}